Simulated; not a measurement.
{"formula": "La(IO3)3", "space_group": "Cc", "property": "orbital make-up of the electronic states", "method": {"name": "r²SCAN, with Löwdin's projections of the states", "program": "our DFT code", "known_error": "In our tests on 61 crystals, our DFT code and VASP agreed within 0.05 eV on a centre and 1 point on a share nine times in ten, but another choice of orbitals often changes a share by 10 to 60% of itself, and typically moves a centre by 0.1 eV, or by 0.3 for an early metal's d and 0.7 for a metal's p."}, "notes": ["Our DFT code projects the states on free atoms' orbitals, made orthogonal by Löwdin's method, and our own script averages over energy, so counts and shares are approximate.", "A shell's centre is the mean energy of the middle 80% of its filled states, over all its element's atoms, and its marks are the means around their 10% and 90% points. Its count includes its share of the bonds, so a formally empty shell has one too.", "What a shell has below the lowest energy that is counted, as in the 2s bands of N, O and F, is left out, so its count can be short.", "Energies are from the valence-band top, and states are counted down to −12 eV. A shell may have gaps between its marks, so its centre is a mean and needn't be a level. Weight in a distant band can pull a mark far out, and the centre too.", "The shares of the highest filled and the lowest empty state are means over any states that are degenerate with them. Those within 0.3 eV can differ, since a flatter band nearby can outweigh that state.", "The rest of the states lies in shells that aren't named, such as most elements' outer s, or in no orbital, as between the atoms. Most metals' empty p shells aren't projected on, so their neighbours' counts and shares take in part of that weight.", "The d shell of La is wide enough to take in part of the neighbours' states, so its weight in the filled states can be too high.", "The f shell of La is empty in the free atom, so its count is mixed in from other states, and its weight in the filled states depends much on the projection.", "These states are calculated without spin–orbit coupling, which would split I 5p.", "The remaining notes are on the crystal's structure and ground state.", "The gap in r²SCAN is typically 20 to 30% too narrow, by our tests."], "values": {"filled_shells": {"La 5d": {"electrons_per_atom": 1.1, "centre_eV": -3.26, "lower_mark_eV": -6.6, "upper_mark_eV": -1.2}, "La 4f": {"electrons_per_atom": 0.2, "centre_eV": -2.14, "lower_mark_eV": -5.4, "upper_mark_eV": -0.7}, "I 5p": {"electrons_per_atom": 2.2, "centre_eV": -5.03, "lower_mark_eV": -7.1, "upper_mark_eV": -2.4}, "O 2p": {"electrons_per_atom": 4.9, "centre_eV": -2.26, "lower_mark_eV": -5.5, "upper_mark_eV": -0.6}}, "shares_within_0.3_eV_of_the_valence_band_top_percent": {"O 2p": 86, "I 5p": 5, "the rest": 9}, "shares_within_0.3_eV_of_the_conduction_band_bottom_percent": {"I 5p": 53, "O 2p": 26, "La 5d": 4, "La 4f": 2, "the rest": 15}, "shares_of_the_highest_filled_state_percent": {"O 2p": 84, "I 5p": 5, "the rest": 10}, "shares_of_the_lowest_empty_state_percent": {"I 5p": 55, "O 2p": 26, "La 5d": 4, "La 4f": 2, "the rest": 13}}, "structure": {"cell": {"a": 12.546, "b": 7.112, "c": 27.928, "beta": 101.79}, "sites": [["La", "4a", 0, 0.0374, 0], ["La", "4a", 0.0561, 0.3863, 0.141], ["La", "4a", 0.2499, 0.3752, 0.8626], ["I", "4a", 0.0043, 0.3652, 0.7583], ["I", "4a", 0.0753, 0.1071, 0.3856], ["I", "4a", 0.1703, 0.1075, 0.2626], ["I", "4a", 0.1776, 0.4912, 0.9777], ["I", "4a", 0.1857, 0.0888, 0.6132], ["I", "4a", 0.3251, 0.4068, 0.7355], ["I", "4a", 0.3662, 0.4431, 0.1147], ["I", "4a", 0.3791, 0.0305, 0.0248], ["I", "4a", 0.3997, 0.142, 0.3853], ["O", "4a", 0.0385, 0.0995, 0.2791], ["O", "4a", 0.068, 0.0707, 0.0965], ["O", "4a", 0.0981, 0.5004, 0.3044], ["O", "4a", 0.0986, 0.4911, 0.9147], ["O", "4a", 0.1059, 0.2862, 0.625], ["O", "4a", 0.1249, 0.1194, 0.8715], ["O", "4a", 0.129, 0.1034, 0.1957], ["O", "4a", 0.1398, 0.1269, 0.4497], ["O", "4a", 0.1571, 0.2499, 0.9939], ["O", "4a", 0.1838, 0.4764, 0.7144], ["O", "4a", 0.191, 0.1286, 0.5498], ["O", "4a", 0.2072, 0.138, 0.7748], ["O", "4a", 0.2279, 0.3707, 0.1135], ["O", "4a", 0.2617, 0.2414, 0.3666], ["O", "4a", 0.3027, 0.4577, 0.9548], ["O", "4a", 0.34, 0.4798, 0.7984], ["O", "4a", 0.3485, 0.4857, 0.0489], ["O", "4a", 0.3623, 0.3087, 0.634], ["O", "4a", 0.368, 0.1054, 0.883], ["O", "4a", 0.3801, 0.392, 0.2082], ["O", "4a", 0.383, 0.1005, 0.0883], ["O", "4a", 0.3893, 0.1043, 0.2869], ["O", "4a", 0.414, 0.1749, 0.4512], ["O", "4a", 0.4483, 0.4852, 0.9006], ["O", "4a", 0.4634, 0.0316, 0.708], ["O", "4a", 0.4727, 0.161, 0.5462], ["O", "4a", 0.4778, 0.1911, 0.0085]], "relaxed_in": "r²SCAN", "starting_structure": "a measured one from the Crystallography Open Database"}, "ground_state": {"method": "r²SCAN", "program": "our DFT code", "energy_above_hull_meV_per_atom": 0, "magnetic_order": "none"}, "run_times": {"this_property": ["Our DFT code, r²SCAN single point with density of states (78 atoms, 4×4×4 k-mesh, 9×9×9 k-mesh for the density of states): 47 min on 16 vCPUs (AMD EPYC)."]}}